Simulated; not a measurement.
{"formula": "BaF2", "space_group": "Fm-3m", "property": "relaxed structure and ground state", "method": {"name": "r²SCAN+D3", "program": "dft", "in_general": "The crystal is relaxed with density functional theory in a plane-wave PAW code, using r²SCAN+D3, with spin. That is r²SCAN, a meta-GGA functional, with the D3(BJ) correction for dispersion forces. DFT starts from a learned potential's guess (PET-MAD or PET-OMat) where that lies near the starting structure, and from the starting structure too where the guess goes far. A few collinear magnetic orders are tried wherever a moment survives, and the relaxation keeps the starting symmetry unless such an order lowers it. All this is at 0 K, for perfectly ordered crystals, without zero-point energy, spin–orbit coupling or a Hubbard U. D3 adds an attraction between pairs of atoms, whose strength goes by their elements and their numbers of neighbours. It is used with Becke–Johnson damping and without its three-body term. D4 has one, but its pair terms differ too, since they depend on charges and have other fitted numbers. In the binding between layers, chains or molecules, that difference outweighed the triples in about half of 38 crystals that we compared. For some elements the pairs' strength can change abruptly with the number of neighbours, which put steps of up to 75 meV per atom in the energies of their measured crystals as we scaled the cells. Such steps turned up with Cr, Mn, Fe, Co, Ni, Ge, Mo, Tc, Ru, Pd, In, Sn, W, Re, Tl and Pb, though seldom with some of them."}, "values": {"volume_Å3_per_atom": 19.64, "density_g_per_cm3": 4.94, "formation_energy_eV_per_atom": -4.217, "band_gap_eV": 7.45, "least_direct_gap_eV": 7.56, "magnetic_order": "none"}, "structure": {"cell": {"a": 6.177}, "sites": [["Ba", "4a", 0, 0, 0], ["F", "8c", 0.25, 0.25, 0.25]], "relaxed_in": "r²SCAN+D3", "starting_structure": "a measured one from the Crystallography Open Database", "before_relaxation": {"space_group": "Fm-3m", "cell": {"a": 6.2}, "sites": [["Ba", "4a", 0, 0, 0], ["F", "8c", 0.25, 0.25, 0.25]]}}, "measured": ["Measured at an unlisted temperature: a = 6.200 Å (Wyckoff, Crystal Structures, volume 1, 1963; COD 9009004). The relaxed volume is 1.1% smaller."], "notes_on_the_results": {"notes": ["Relaxed BaF₂: space group Fm-3m, 3 atoms in the primitive cell, 19.64 Å³ per atom, 4.94 g/cm³", "Neighbours: Ba has 8 F at 2.67 Å [BaF₈ cube]. F has 4 Ba at 2.67 Å.", "Formation energy: −4.217 eV per atom, from bcc Ba (space group Im-3m) and F₂ molecules.", "Magnetism: no moments survive from a start with parallel spins.", "Band gap (r²SCAN+D3): 7.45 eV, indirect, from a point near k = (0.46, 0.46, 0) to Γ. The least direct gap is 7.56 eV, at Γ. Here k is in the reciprocal axes of the conventional cell."]}, "run_times": {"this_calculation": ["r²SCAN+D3 single point, 2 runs (3 atoms): 2 s (6×6×6 k-mesh, spin-polarised) and 2 s (9×9×9 k-mesh) on 4 vCPUs.", "r²SCAN+D3 relaxation (3 atoms, 6×6×6 k-mesh, 4 steps): 3 s on 4 vCPUs (AMD EPYC).", "r²SCAN+D3 single point with band energies, 2 runs (3 atoms, 6×6×6 k-mesh): 1 s (bands at 46 k-points) and 4 s (bands at 11 k-points) on 4 vCPUs.", "s-dftd3, D3 dispersion energies at several volumes (3 atoms): 2 s on 4 vCPUs (AMD EPYC).", "Together these used 56 vCPU-seconds."]}}